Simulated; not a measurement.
{"formula": "V2O5", "space_group": "Cc", "property": "point defect", "of": {"defect": "F on O's site", "site": ["O", "4a", 0.3906, 0.245, 0.6119]}, "method": {"name": "r²SCAN supercell at one k-point, searched from several starting structures in PBEsol, relaxed in VASP, given its energies by single points in our DFT code, corrected for its size, and set against HSE06's band edges", "program": "VASP 6.6.1 for the supercells' structures, with our DFT code for their energies, our DFT code for the band edges and the permittivity, and pydefect 0.10.1 for the correction", "known_error": "Twenty donors' levels were 0.15 eV from measured ones on average, but the seven deeper than 0.1 eV were 0.4 off and the worst 1.4; formation energies were 0.5 eV off for Schottky and Frenkel pairs, nearly all in halides, and a like calculation of neutral oxygen vacancies was 0.8 eV off. All those tests but the oxygen vacancies' had VASP's energies for the supercells, and not our DFT code's. The cells weren't relaxed again in our DFT code, which would usually change the energies only slightly. A capture's relaxation and emission peak are more sensitive to that."}, "notes": ["Only the nearest neighbours are listed, so longer bonds may be left out. In such a compound of V, HSE06's gap may be too wide as well as too narrow, and the levels' depths err with it. The edges' error also passes into the formation energies of charged states, and of those with a shallow or localised carrier.", "The remaining notes are on the crystal's structure and ground state.", "The gap in r²SCAN is typically 20 to 30% too narrow, by our tests."], "caution": "Some of these results are doubtful; see the notes after them.", "values": {"host_band_gap_eV": 2.98, "stable_charges": [1, 0], "further_charges_may_be_stable": true, "transition_levels": [{"charges": "+1/0", "above_valence_band_eV": 2.65, "below_conduction_band_eV": 0.32, "kind": "electron localised at the defect"}], "formation_energy_with_fermi_level_at_valence_band_top_eV": {"+1": -2.21, "0": 0.44}, "formation_energy_with_fermi_level_in_mid_gap_eV": -0.72, "growth_for_these_energies": {"favours_the_defect": "most", "chemical_potentials_from_elements_at_0_K_eV": {"F": -2.67, "O": -1.24}, "in_equilibrium_with": ["solid V₆O₁₃ from the Materials Project", "solid VOF₂ from our own calculations"]}, "unpaired_electrons": {"+1": 0, "0": 1}, "capture_of_a_carrier": {"charge_before": 0, "captures": "hole", "zero_phonon_line_eV": 2.65, "relaxation_energy_eV": 0.7, "mean_phonon_energy_meV": 97, "huang_rhys_factor": 7.2, "classical_barrier_to_nonradiative_capture_eV": 1.38, "emission_peak_if_radiative_eV": 1.96, "emission_width_at_300_K_eV": 0.63}}, "structure": {"cell": {"a": 7.603, "b": 7.31, "c": 7.568, "beta": 116.41}, "sites": [["V", "4a", 0, 0.1266, 0], ["V", "4a", 0.2024, 0.2708, 0.7061], ["O", "4a", 0.1191, 0.2632, 0.9038], ["O", "4a", 0.1623, -0.0197, 0.1732], ["O", "4a", 0.3306, 0.5039, 0.3222], ["O", "4a", 0.3906, 0.245, 0.6119], ["O", "4a", 0.5167, 0.1575, 0.0203]], "relaxed_in": "r²SCAN", "starting_structure": "a calculated one from the Open Quantum Materials Database"}, "ground_state": {"method": "r²SCAN", "program": "our DFT code", "energy_above_hull_meV_per_atom": 15, "magnetic_order": "none"}, "notes_on_the_results": {"notes": ["Charges from +1 to −1 were calculated, in a supercell of 70 atoms whose images lie 10.5 Å apart. There, at one mean-value k-point, away from Γ, VASP relaxed twelve defect structures with PBEsol, and then, with r²SCAN, the best at each charge that the defect held. A relaxation stops, often at its first step in the second functional, once it is predicted to gain under 4 meV more in the first or 8 meV in the second, and that gain is counted. One that runs out of steps may have up to 50 meV left. The size correction (after Kumagai and Oba) uses a static permittivity of 16 to 34 by axis. Of three sites it is on the one that is lowest at a charge of +1, by 0.08 and 0.15 eV in PBEsol. Its other charges were started only there, and on another site its levels may differ. Of the five sites that O has, only three were calculated.", "Aligned by the mean electrostatic potential, HSE06's valence-band top lies 0.62 eV below r²SCAN's, and its conduction-band bottom 0.49 eV above r²SCAN's, whose gap is 1.86 eV with the supercell's settings. Unless it is said below, a deep level stays put while those edges move, so its depth changes by that edge's shift.", "The formation energies and levels are from single points in our DFT code with r²SCAN, at the same k-point, on the structures that VASP relaxed: the perfect cell's and the defect's at a charge of +1, and also as the trapped electron distorts it. The elements' energies are our DFT code's too, as the chemical potentials are. The structures, the spins, the orbitals that decide which states count and the relaxation that follows a capture are VASP's. So are r²SCAN's own gap and band edges above, and the energy by which the perfect crystal traps a carrier, which therefore compares only roughly with the energies here.", "At the level (+1/0) the electron is localised on a single V (one with 1 F and 5 O neighbours). Its energy is taken from the orbital that it fills, in the distorted cell with that orbital empty, since r²SCAN would spread it out, and moves with the conduction-band bottom from r²SCAN to HSE06. It isn't known whether the defect can turn negative, since no starting structure put a second electron into the first one's distortion.", "At a charge of +1, it has 2 V at 1.82 to 2.08 Å, where O had 2 V at 1.71 to 1.87 Å. At a charge of 0 the defect has the localised electron. 73% of its orbital is on one V. The V's 5 bonds to O, of 1.60 to 2.58 Å, lengthen by between 0.00 and 0.10 Å, and its bond to F, of 2.08 Å, shortens by 0.06 Å.", "At a charge of 0 the defect can capture a hole from the valence-band top, which frees 2.65 eV. The atoms then move, by 1.3 amu^½ Å in mass-weighted distance, and give 0.70 eV to phonons, so the emission peaks at 1.96 eV. Of that relaxation, 0.27 eV is the correction for the cell's size, mostly for the ions' polarisation beyond it. The motion and its forces are only those within the cell. By the forces that set off that motion, the phonons' mean energy is 97 meV, and so the Huang–Rhys factor is 7.2. That makes the band 0.61 eV wide at half its height in the cold, and 0.63 eV at 300 K. The two states' parabolas cross 1.4 eV up, which is the classical barrier to capture without light. Any error in HSE06's gap passes into these energies. Stiff modes rule the phonons' mean energy, so the Huang–Rhys factor is a lower bound. The hole is taken from its band's edge, though by this method it first traps itself in this crystal, by 0.35 eV, which would lower the zero-phonon line by as much. In our tests in GaN, this method's emission peaks were 0.15 to 0.9 eV too low.", "At a charge of −1 the extra electrons spread widely from each of the search's usual starting structures that settled in PBEsol, whose conduction band lies too low. So four distorted starting structures were relaxed again at a k-point where that band lies 0.25 eV higher. None gave a settled structure with those electrons localised in the gap. A DX centre isn't ruled out.", "By this method an electron also traps itself in the perfect crystal, by 0.19 eV, so no more than the rest of its depth binds it to the defect.", "F₂ and O₂ are taken as no richer than at 1000 K and 1 bar, and all else is at 0 K. With the Fermi level less than 2.21 eV above the valence-band top its energy is below zero, so it would form until it had pushed the Fermi level back.", "The remaining notes are on the crystal's structure and ground state.", "The crystal lies 15 meV per atom above another structure of this formula, one from our own calculations in space group P4/n."]}, "run_times": {"this_property": ["Our DFT code, r²SCAN single point (14 atoms, 63 k-points): 11 s on 4 vCPUs (AMD EPYC).", "Our DFT code, HSE06 single point with band energies (14 atoms, 63 k-points, bands at 2 k-points): 73 s on 16 vCPUs (AMD EPYC).", "Our DFT code, r²SCAN single point with band energies (14 atoms, 96 k-points, bands at 4 k-points): 15 s on 4 vCPUs (AMD EPYC).", "Our DFT code, r²SCAN DFPT Γ-point phonons, permittivity and Born charges with their ground state (14 atoms, 100 k-points, further k-points of its own for the field's response): 50 s on 16 vCPUs (AMD EPYC).", "pydefect, finite-size charge corrections, 16 runs: 2 to 3 s each on 4 vCPUs, summing to 34 s.", "Our DFT code, r²SCAN single point, 3 runs (70 atoms, 1 k-point): from 24 s to 56 s (charged cell) on 4 vCPUs (Intel Xeon), summing to 2.1 min.", "Our DFT code, r²SCAN single point with band energies (14 atoms, 96 k-points, bands at 15 k-points): 14 s on 4 vCPUs (Intel Xeon).", "Its runs, timed or not, include those on the perfect crystal, and any on an element, but not those behind its hull of competing phases."]}}